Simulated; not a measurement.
{"formula": "ZrZnPN", "space_group": "R-3m", "property": "band gap", "method": {"name": "HSE06, without phonons or spin–orbit coupling, but for the values that name the coupling", "program": "dft", "known_error": "In our tests on 27 semiconductors to which it gave under 1 eV, HSE06 missed the measured gap by 0.2 eV on average."}, "notes": ["HSE06's band edges were sought on its k-mesh, at points where the ground state's bands lie at or near their edges, and where its own levels pointed to a narrower gap. So a place that symmetry doesn't fix is usually taken from those bands, and is only rough.", "Coordinates of k are in the reciprocal axes of the conventional cell."], "values": {"band_gap_eV": 0.61, "gap_type": "indirect", "valence_top_at": "zone-boundary point k = (0, 0, 1.5)", "conduction_bottom_at": "near k = (0.32, 0.32, 0)", "least_direct_gap_eV": 1.74, "least_direct_gap_at": "zone-boundary point k = (0, 0, 1.5)", "band_gap_with_spin_orbit_eV": 0.58}, "structure": {"cell": {"a": 3.751, "c": 29.814}, "sites": [["Zr", "6c", 0, 0, 0.1243], ["Zn", "6c", 0, 0, 0.3044], ["P", "6c", 0, 0, 0.3906], ["N", "6c", 0, 0, 0.1954]], "relaxed_in": "r²SCAN", "starting_structure": "a calculated one from the Alexandria database"}, "ground_state": {"method": "r²SCAN", "program": "dft", "energy_above_hull_meV_per_atom": 25, "band_gap_eV": 0.19, "magnetic_order": "none"}, "notes_on_the_results": {"notes": ["The gap with spin–orbit coupling is HSE06's, less the 0.03 eV that the coupling takes from the gap in r²SCAN on this structure."]}, "run_times": {"this_property": ["HSE06 single point with band energies (8 atoms, 128 k-points, bands at 1 k-point): 14 s on 16 vCPUs (Intel Xeon).", "r²SCAN+SOC single point with band energies (8 atoms, 128 k-points, with a search for the band edges over many further k-points): 8 s on 16 vCPUs (Intel Xeon).", "Together these used 5.9 vCPU-minutes.", "Of these, the runs added for a study of the band edges with spin–orbit coupling (methods run: r²SCAN+SOC) used 2.1 vCPU-minutes.", "A calculation may also rest on runs that weren't added for it."]}}